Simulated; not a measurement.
{"formula": "AgIn5Se8", "space_group": "P-42m", "property": "point defect", "of": {"defect": "Se vacancy", "site": ["Se", "4n", 0.2754, 0.2754, 0.8836]}, "method": {"name": "DD-RSH-CAM supercell at one k-point, with the atoms held where r²SCAN+rVV10 left them after a search in PBEsol, and corrected for its size", "program": "VASP 6.6.1, with our DFT code for the band gap and the permittivities, and pydefect 0.10.1 for the correction", "known_error": "Seven anion vacancies' levels were 0.2 eV from measured ones on average."}, "notes": ["Charges from +2 to −2 were calculated, in a supercell of 56 atoms whose images lie 11.6 Å apart. There, at one mean-value k-point, away from Γ, VASP relaxed 14 defect structures with PBEsol, and then, with r²SCAN+rVV10, the best at each charge that the defect held. A relaxation stops, often at its first step in the second functional, once it is predicted to gain under 4 meV more in the first or 8 meV in the second, and that gain is counted. One that runs out of steps may have up to 50 meV left. The size correction (after Kumagai and Oba) uses a static permittivity of 10.4 to 11.5 by axis. Of two sites it is on the one that is lowest at a charge of +2, by 0.10 eV in PBEsol. Its other charges were started only there, and on another site its levels may differ.", "The remaining notes are on the crystal's structure and ground state.", "A real form can lie above another if it is made at high pressure or temperature. DFT can also misrank two forms, as r²SCAN puts rutile above anatase, and hcp Co above bcc.", "r²SCAN+rVV10 puts Cu's and Ag's filled d levels too high, so such a compound's gap is typically 0.6 to 1.1 eV too narrow, and can close."], "values": {"host_band_gap_eV": 1.51, "stable_charges": [2, 0], "transition_levels": [{"charges": "+2/0", "above_valence_band_eV": 0.38, "below_conduction_band_eV": 1.12}]}, "structure": {"cell": {"a": 5.799, "c": 11.761}, "sites": [["Ag", "1a", 0, 0, 0], ["In", "1b", 0.5, 0.5, 0.5], ["In", "4m", 0, 0.5, 0.2453], ["Se", "4n", 0.225, 0.225, 0.3883], ["Se", "4n", 0.2754, 0.2754, 0.8836]], "relaxed_in": "r²SCAN+rVV10", "starting_structure": "a measured one from the Crystallography Open Database"}, "ground_state": {"method": "r²SCAN+rVV10", "program": "our DFT code", "energy_above_hull_meV_per_atom": 6, "magnetic_order": "none"}, "notes_on_the_results": {"notes": ["VASP then ran DD-RSH-CAM on five of the defect's structures and on the perfect cell, with the atoms held. Those are the states that were stable in r²SCAN or might become so, and the hybrid hasn't tested any other charge. The valence-band top is the perfect cell's highest level, moved by r²SCAN's step from its k-point to the true top, and the gap of 1.5 eV is DD-RSH-CAM's by our DFT code. DD-RSH-CAM's share of exact exchange falls from 100% at short range to 14% at long range, which is the inverse of the crystal's electronic permittivity, and is half way between at 0.4 Å.", "As the Fermi level rises through the gap, the defect's charge goes from +2 to 0. (+2/0) lies 0.38 eV above the valence-band top and 1.12 eV below the conduction-band bottom. It takes more than one electron at once (negative U), and there the charge +1 lies 0.26 eV higher. No negative state was found to be stable in the gap (though the crossing (0/−1) lies only 0.19 eV inside the conduction band).", "Counting from the valence-band top, the study from r²SCAN+rVV10's energies, in HSE06's gap of 1.2 eV, has (+1/0) at 0.15 eV. That puts (+1/0) 1.03 eV below HSE06's conduction-band bottom.", "At a charge of +2, its 2 nearest In (at first 2.56 Å away) move about 0.7 Å outwards, and its nearest Ag (at first 2.64 Å away) moves about 0.6 Å outwards. At a charge of 0, its 2 nearest In (at first 2.56 Å away) move about 0.45 Å inwards, and its nearest Ag (at first 2.64 Å away) moves about 0.6 Å outwards.", "The remaining notes are on the crystal's structure and ground state.", "The crystal lies 6 meV per atom above another structure of this formula, one built by analogy with a form of AgIn₅S₈, in space group F-43m."]}, "run_times": {"this_property": ["Our DFT code, r²SCAN DFPT permittivity and Born charges with their ground state (14 atoms, 100 k-points, 405-point k-mesh for the density and further k-points of its own for the field's response): 3.0 min on 16 vCPUs (AMD EPYC).", "Our DFT code, RPA@r²SCAN dielectric matrix at one q-point with its ground state (14 atoms, 2 k-points, 1,650 empty bands, 150 eV screening cutoff): 58 s on 16 vCPUs (AMD EPYC).", "Our DFT code, DD-RSH-CAM single point (14 atoms, 75 k-points): 2.8 min on 16 vCPUs (AMD EPYC).", "Our DFT code, DD-RSH-CAM's screened stand-in single point with band energies (14 atoms, 75 k-points, bands at 2 k-points): 4.2 min on 16 vCPUs (AMD EPYC).", "Our DFT code, r²SCAN single point, 2 runs (14 atoms): 17 s (32 k-points) and 29 s (100 k-points) on 4 vCPUs (AMD EPYC).", "Our DFT code, r²SCAN single point with band energies (14 atoms, 64 k-points, bands at 59 k-points): 21 s on 16 vCPUs (AMD EPYC).", "Our DFT code, r²SCAN single point with band energies (14 atoms, 64 k-points, bands at 14 k-points): 31 s on 4 vCPUs (AMD EPYC).", "Our DFT code, HSE06 single point with band energies (14 atoms, 75 k-points, bands at 2 k-points): 4.1 min on 16 vCPUs (AMD EPYC).", "Our DFT code, r²SCAN single point with band energies (14 atoms, 75 k-points, bands at 4 k-points): 15 s on 4 vCPUs (AMD EPYC).", "Our DFT code, r²SCAN DFPT Γ-point phonons, permittivity and Born charges with their ground state (14 atoms, 100 k-points, 405-point k-mesh for the density and further k-points of its own for the field's response): 4.1 min on 16 vCPUs (AMD EPYC).", "pydefect, finite-size charge corrections, 19 runs: 2 to 6 s each on 4 vCPUs (AMD EPYC), summing to 62 s.", "Its runs, timed or not, include those on the perfect crystal, and the semilocal search for the defect's structures."]}}